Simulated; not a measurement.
{"formula": "Pt3GaB", "space_group": "R32", "property": "electric field gradients and quadrupole couplings", "method": {"name": "r²SCAN", "program": "dft", "known_error": "These runs use's own PAW data, which differ from the ground state's."}, "notes": ["The gradients are for atoms at rest. Vzz is the tensor's principal value of largest size. A coupling is the size of eQVzz/h, for the isotope's tabulated quadrupole moment Q (Stone, IAEA, INDC(NDS)-0833, 2021).", "Spin–orbit coupling is left out, which can move the gradients at and beside Pt. In our tests it moved some heavy elements' by next to nothing, and Bi's in Bi₂Se₃ by over half.", "We haven't compared a gradient at Pt with measurement, so the known error doesn't cover it."], "caution": "Some of these results are doubtful; see the notes after them.", "structure": {"cell": {"a": 5.584, "c": 16.287}, "sites": [["Pt", "18f", 0.0025, 0.44, 0.0861], ["Ga", "6c", 0, 0, 0.1123], ["B", "6c", 0, 0, 0.3324]], "relaxed_in": "r²SCAN", "starting_structure": "a calculated one from the Alexandria database"}, "values": {"sites": {"Pt": {"Vzz_1e21_V_per_m2": 9.05, "asymmetry": 0.68, "Vzz_axis": "at 84° to its shortest bond (to B)"}, "Ga": {"Vzz_1e21_V_per_m2": 7.53, "asymmetry": 0.0, "isotope": "69Ga", "quadrupole_coupling_size_MHz": 31.1, "highest_NQR_line_MHz": 15.6}, "B": {"Vzz_1e21_V_per_m2": -0.15, "asymmetry": 0.0, "isotope": "11B", "quadrupole_coupling_size_MHz": 0.149, "highest_NQR_line_MHz": 0.075}}}, "ground_state": {"method": "r²SCAN", "program": "dft", "energy_above_hull_meV_per_atom": 10, "magnetic_order": "none"}, "notes_on_the_results": {"notes": ["By Löwdin's projections in the DFT code, Pt's d orbitals hold 8.89 electrons, and dxy + dx²−y² − (dxz + dyz)/2 − dz² is −0.17, with z along the axis of Vzz. These counts move charge from anions to cations, so they compare only between sites with like neighbours, and to about 0.03 electron. A positive imbalance makes Vzz more positive, but uneven p orbitals, which aren't counted, often outweigh it.", "The gradient at Pt is what is left of large parts that cancel.", "At Ga and B, a coarser mesh of k-points may change the gradient by up to a quarter, or by 0.04 × 10²¹ V/m² where it is small."]}, "run_times": {"this_property": ["r²SCAN single point with electric field gradients (10 atoms, 2,700 k-points): 1.7 min on 4 vCPUs (Intel Xeon).", "r²SCAN single point with electric field gradients on a coarser k-mesh as a check (10 atoms, 1,600 k-points): 43 s on 4 vCPUs (Intel Xeon).", "r²SCAN single point (10 atoms, 675 k-points): 32 s on 4 vCPUs (Intel Xeon).", "Together these used 12 vCPU-minutes."]}}